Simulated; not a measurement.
{"formula": "NaAl5Ti2O12", "space_group": "Pbam", "property": "surface energy and band edges", "of": {"face": "(1 3 0)", "terminations": ["O, with 2 Na at 0.38 Å, O at 0.50 Å and Al at 0.95 Å beneath it as cut", "O, with O at 0.50 Å and Al at 0.95 Å beneath it as cut"]}, "method": {"name": "r²SCAN on a slab", "program": "dft"}, "notes": ["The cut isn't flat, but goes round some atoms.", "The cut breaks 6.6 Al–O (1.79 to 1.88 Å), 6.6 Na–O (2.48 to 2.51 Å) and 2.2 Ti–O (1.81 Å) bonds per nm², for the two new faces together.", "The slab's two sides differ, so its energy and stress are their means, and any pair of numbers is in the order of the terminations.", "The slab is bare and stoichiometric. A learned potential (PET-OMat) chose its cut.", "The remaining notes are on the crystal's structure and ground state.", "In a wide-gap oxide of Ti, V, Nb, Ta, Mo or W, the gap in r²SCAN is typically 0 to 15% below the measured edge of absorption, by our tests."], "caution": "Some of these results are doubtful; see the notes after them.", "values": {"mean_surface_energy_J_per_m2": null, "ionisation_energy_eV": null, "electron_affinity_eV": null}, "structure": {"cell": {"a": 9.074, "b": 15.354, "c": 2.915}, "sites": [["Na", "2a", 0, 0, 0], ["Al", "2d", 0, 0.5, 0.5], ["Al", "4g", 0.1877, 0.3533, 0], ["Al", "4h", 0.0137, 0.8014, 0.5], ["Ti", "4g", 0.2328, 0.6428, 0], ["O", "4g", 0.1077, 0.5506, 0], ["O", "4g", 0.1051, 0.2472, 0], ["O", "4g", 0.1175, 0.8521, 0], ["O", "4h", 0.141, 0.7049, 0.5], ["O", "4h", 0.1317, 0.4058, 0.5], ["O", "4h", 0.131, 0.1053, 0.5]], "relaxed_in": "r²SCAN", "starting_structure": "a measured one from the Crystallography Open Database", "slab": {"atoms": 200, "thickness_A": 22.3, "surface_cell": {"a": 2.92, "b": 31.25, "gamma": 90.0}}}, "ground_state": {"method": "r²SCAN", "program": "dft", "energy_above_hull_meV_per_atom": 0, "magnetic_order": "none"}, "notes_on_the_results": {"notes": ["As cut, the slab has an electric field inside, from a polar cut or from charge that passes between its sides, and it wasn't relaxed. Another termination of this face needn't have one. Such a field tilts a slab's levels, and makes its energy depend on its thickness. So its figures are unreliable, and none is given as a value."], "on_the_method": {"known_error": "None applies, since it gives no value."}}, "run_times": {"this_property": ["The learned potential PET-OMat, first guess at the structure, which DFT may not use (40 atoms): 15 s on 4 vCPUs (AMD EPYC).", "The learned potential PET-OMat, screening and relaxations of candidate slabs, 5 runs: from 2.8 min (at most 128 atoms, 1 face) to 14 min (at most 200 atoms, 6 faces) on 16 vCPUs, summing to 29 min.", "r²SCAN relaxation in a fixed cell, 4 runs (cell with vacuum): from 16 s (80 atoms, 6 k-points, 5 steps) to 3.3 min (120 atoms, 12 k-points, 10 steps) on 16 vCPUs, summing to 6.9 min.", "r²SCAN single point, 15 runs: from 14 s (80 atoms, 24 k-points) to 34 min (200 atoms, 38 k-points, cell with vacuum) on 16 vCPUs, summing to 62 min.", "r²SCAN single point, 3 runs (40 atoms): from 36 s (35 k-points) to 79 s (42 k-points) on 4 vCPUs (Intel Xeon), summing to 2.6 min.", "r²SCAN single point with band energies, 2 runs (cell with vacuum): 2.2 min (160 atoms, 12 k-points, bands at 18 k-points) and 5.5 min (120 atoms, 14 k-points, bands at 27 k-points) on 16 vCPUs.", "r²SCAN single point with band energies (40 atoms, 24 k-points, bands at 1 k-point): 33 s on 4 vCPUs (Intel Xeon).", "HSE06 single point with band energies (40 atoms, 24 k-points, bands at 1 k-point): 43 s on 16 vCPUs (Intel Xeon).", "HSE06 single point, 2 runs (80 atoms, cell with vacuum): 65 s (5 k-points) and 74 s (6 k-points) on 16 vCPUs (AMD EPYC).", "Together these used 29 vCPU-hours.", "These runs were for 5 cuts of its faces together."]}}